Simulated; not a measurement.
{"formula": "Na4BiIn3S8", "space_group": "R-3m", "property": "phonon spectrum", "method": {"name": "harmonic phonons by finite displacements in r²SCAN", "program": "The DFT code for the forces and phonopy 4.13 for the interpolation, with our own scripts for the force constants and sums", "known_error": "In our tests of r²SCAN on insulators without moments, the highest optical frequency at Γ, without any longitudinal shift, was typically 1.3% from the measured one (91 crystals) and the entropy at 298 K 1.2% (62), with nine in ten within about 6 and 4%, but one soft polar mode was 30% too low."}, "notes": ["The force constants are from frozen waves at 4 distinct wavevectors, on a superlattice that is at least 15 Å across.", "The LO–TO splitting is from Born charges and ε∞ found by perturbation theory with r²SCAN.", "The optical frequencies at Γ are without the shift of the longitudinal modes.", "The sums over the modes are given whether or not the crystal survives to each temperature, and leave out anharmonicity and thermal expansion.", "An instability between the calculated wavevectors could be missed, as could a weak one to a uniform strain.", "The Debye temperature is that of a Debye spectrum with the same mean frequency, and can lie far from the usual one, which rests on the sound waves.", "The dispersion's lines are in the reciprocal axes of the conventional cell, and run from Γ up to the wave that doubles the primitive cell. A point with * is interpolated, which is least sure for the lowest branches, and can make a real mode imaginary. At ζ = 0 the longitudinal modes have their shift for that direction.", "Wavevectors q are in the reciprocal axes of the conventional cell.", "The vibrations are calculated without spin–orbit coupling, which can shift them with such heavy atoms."], "caution": "The crystal's structure or ground state is in some doubt; see the notes after the results.", "values": {"has_imaginary_modes": false, "highest_frequency_cm-1": 312, "optical_frequencies_at_gamma_cm-1": [63, 70, 70, 72, 72, 78, 109, 109, 115, 115, 115, 121, 122, 122, 140, 144, 144, 147, 147, 151, 169, 169, 169, 169, 175, 180, 192, 192, 199, 204, 206, 206, 230, 230, 232, 249, 249, 254, 254, 256, 267, 269, 269, 276, 297], "highest_longitudinal_frequency_at_gamma_cm-1": 312, "frequencies_at_zone_boundary_cm-1": {"q = (0, 0, 3/2)": [42, 42, 67, 73, 73, 75, 80, 80, 83, 106, 106, 112, 129, 129, 132, 132, 143, 144, 144, 158, 158, 158, 158, 160, 160, 163, 166, 166, 192, 192, 193, 194, 194, 195, 202, 234, 235, 235, 245, 245, 254, 262, 262, 267, 267, 284, 304, 309], "q = (0, 1/2, 1)": [51, 55, 61, 62, 72, 78, 79, 94, 95, 98, 106, 116, 118, 118, 131, 132, 137, 141, 144, 147, 149, 158, 161, 165, 165, 173, 187, 187, 192, 199, 203, 203, 205, 212, 234, 235, 239, 242, 242, 249, 252, 256, 257, 261, 263, 276, 283, 290], "q = (1/2, 0, 1/2)": [56, 58, 65, 65, 68, 75, 84, 99, 101, 104, 106, 110, 120, 123, 131, 134, 138, 146, 148, 153, 154, 156, 157, 161, 164, 166, 174, 179, 186, 191, 194, 198, 199, 201, 211, 222, 224, 239, 246, 249, 261, 262, 268, 269, 275, 284, 295, 300]}, "dispersion_cm-1": {"(ζ, 0, 0)": {"ζ = 0": [0, 0, 0, 63, 70, 70, 72, 73, 78, 109, 109, 115, 115, 117, 121, 122, 126, 140, 145, 146, 147, 147, 151, 169, 169, 169, 175, 180, 190, 192, 199, 204, 206, 206, 230, 230, 232, 249, 249, 253, 254, 256, 267, 269, 269, 276, 296, 297], "ζ = 3/4*": [47, 50, 65, 69, 73, 76, 77, 80, 87, 106, 116, 118, 119, 120, 121, 132, 138, 147, 147, 156, 156, 159, 161, 164, 164, 170, 171, 178, 183, 188, 191, 195, 209, 212, 219, 224, 227, 233, 243, 245, 257, 262, 265, 266, 269, 279, 296, 304], "ζ = 3/2": [51, 55, 61, 62, 72, 78, 79, 94, 95, 98, 106, 116, 118, 118, 131, 132, 137, 141, 144, 147, 149, 158, 161, 165, 165, 173, 187, 187, 192, 199, 203, 203, 205, 212, 234, 235, 239, 242, 242, 249, 252, 256, 257, 261, 263, 276, 283, 290]}, "(ζ, ζ, 0)": {"ζ = 0": [0, 0, 0, 63, 70, 70, 72, 73, 78, 109, 109, 115, 115, 117, 121, 122, 126, 140, 145, 146, 147, 147, 151, 169, 169, 169, 175, 180, 190, 192, 199, 204, 206, 206, 230, 230, 232, 249, 249, 253, 254, 256, 267, 269, 269, 276, 296, 297], "ζ = 1/3*": [55, 64, 67, 68, 71, 73, 77, 95, 96, 105, 111, 112, 118, 123, 123, 143, 143, 145, 145, 148, 153, 156, 160, 164, 173, 174, 177, 183, 185, 189, 198, 199, 200, 208, 219, 222, 237, 237, 250, 250, 257, 259, 264, 266, 267, 282, 289, 291], "ζ = 1/2": [51, 55, 61, 62, 72, 78, 79, 94, 95, 98, 106, 116, 118, 118, 131, 132, 137, 141, 144, 147, 149, 158, 161, 165, 165, 173, 187, 187, 192, 199, 203, 203, 205, 212, 234, 235, 239, 242, 242, 249, 252, 256, 257, 261, 263, 276, 283, 290]}, "(0, 0, ζ)": {"ζ = 0": [0, 0, 0, 63, 70, 70, 72, 72, 78, 109, 109, 115, 115, 116, 121, 122, 122, 140, 145, 145, 147, 147, 155, 169, 169, 169, 169, 180, 192, 192, 193, 204, 206, 206, 216, 230, 230, 235, 249, 249, 254, 254, 261, 269, 269, 276, 297, 312], "ζ = 3/4*": [30, 30, 48, 67, 72, 72, 76, 76, 80, 110, 110, 115, 118, 118, 124, 124, 125, 145, 145, 150, 153, 153, 159, 165, 165, 174, 174, 180, 187, 187, 192, 200, 200, 200, 205, 233, 233, 234, 246, 246, 258, 259, 259, 268, 268, 280, 300, 311], "ζ = 3/2": [42, 42, 67, 73, 73, 75, 80, 80, 83, 106, 106, 112, 129, 129, 132, 132, 143, 144, 144, 158, 158, 158, 158, 160, 160, 163, 166, 166, 192, 192, 193, 194, 194, 195, 202, 234, 235, 235, 245, 245, 254, 262, 262, 267, 267, 284, 304, 309]}}, "density_of_states": {"bin_width_cm-1": 20, "percent_of_modes": [0, 1, 3, 11, 4, 9, 7, 12, 10, 10, 6, 7, 8, 8, 4, 1]}, "mean_frequency_cm-1": 170, "mean_frequency_by_element_cm-1": {"Na": 149, "Bi": 88, "In": 111, "S": 212}, "debye_temperature_of_the_mean_frequency_K": 325, "widest_gap_cm-1": 0, "zero_point_energy_meV_per_atom": 31.5, "vibrational_free_energy_meV_per_atom": {"50 K": 31, "100 K": 27, "200 K": 9, "298 K": -21, "600 K": -154, "1000 K": -391}, "vibrational_entropy_J_per_K_mol_atoms": {"50 K": 3.3, "100 K": 11.1, "200 K": 24.3, "298 K": 33.3, "600 K": 50.2, "1000 K": 62.8}, "isochoric_heat_capacity_J_per_K_mol_atoms": {"50 K": 6.9, "100 K": 15.5, "200 K": 21.8, "298 K": 23.4, "600 K": 24.5, "1000 K": 24.8}, "isochoric_specific_heat_at_298_K_J_per_g_K": 0.415, "mean_on_site_force_constant_N_per_m": {"Na": 32, "Bi": 129, "In": 106, "S": 91}, "rms_displacement_along_one_axis_at_298_K_Å": {"Na": 0.135, "Bi": 0.091, "In": 0.097, "S": 0.097}, "rms_displacement_along_one_axis_at_0_K_Å": {"Na": 0.072, "Bi": 0.034, "In": 0.04, "S": 0.053}, "rms_displacement_by_axis_at_298_K_Å": {"Na": {"c": 0.127, "perpendicular to c": 0.139}, "Bi": {"c": 0.102, "perpendicular to c": 0.086}, "In": {"c": 0.109, "perpendicular to c": 0.091}, "S": {"c": 0.098, "perpendicular to c": 0.097}}}, "structure": {"cell": {"a": 7.765, "c": 20.01}, "sites": [["Na", "3a", 0, 0, 0], ["Na", "9e", 0.5, 0, 0], ["Bi", "3b", 0, 0, 0.5], ["In", "9d", 0.5, 0, 0.5], ["S", "6c", 0, 0, 0.2393], ["S", "18h", 0.1595, 0.8405, 0.0912]], "relaxed_in": "r²SCAN", "starting_structure": "a calculated one from the Alexandria database"}, "ground_state": {"method": "r²SCAN", "program": "dft", "energy_above_hull_meV_per_atom": 15, "magnetic_order": "none"}, "notes_on_the_results": {"notes": ["The zone's boundary is listed only where a wave doubles the cell. The softest mode there has 46% of its kinetic energy on In, 33% on Bi and 21% on S, and moves the atoms mostly perpendicular to c.", "The spectrum has no gap wider than 6 cm⁻¹.", "The remaining notes are on the crystal's structure and ground state.", "Spin–orbit coupling narrows the gap in r²SCAN little, if at all. In our tests on such compounds of Pb, Bi or Po, that gap was typically 20 to 30% narrower than HSE06's, which may itself be too wide."]}, "run_times": {"this_property": ["r²SCAN single point (16 atoms, 4×4×4 k-mesh): 13 s on 4 vCPUs (Intel Xeon).", "r²SCAN single point, 53 runs: from 8 s (16 atoms, 4×4×4 k-mesh) to 52 s (32 atoms, 32 k-points) on 16 vCPUs (Intel Xeon), summing to 22 min.", "r²SCAN DFPT permittivity and Born charges with their ground state (16 atoms, 50 k-points, 5×5×5 k-mesh for the density and further k-points of its own for the field's response): 44 s on 16 vCPUs (Intel Xeon).", "phonopy, phonon spectrum and thermal properties from given force constants (16 atoms): 6 s on 4 vCPUs (AMD EPYC).", "phonopy, phonon density of states from given force constants (16 atoms): 3 s on 4 vCPUs (AMD EPYC).", "phonopy, phonon dispersion from given force constants (16 atoms): 3 s on 4 vCPUs (AMD EPYC).", "Together these used 6.2 vCPU-hours."]}}